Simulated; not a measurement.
{"formula": "CoNi", "space_group": "R-3m", "property": "magnetic ground state among collinear orders", "method": {"name": "r²SCAN", "program": "dft", "known_error": "On metals of V to Ni other than oxides and halides in our tests, it told rightly whether a magnet has a net moment or is an antiferromagnet in 82 of 96, made strong magnets' net moments 14% too large on average, and gave moments to 13 of 22 that have no magnetic order. Its competing phases and elements may have used any of our builds. Put on one zero, their energies agreed within 0.13 meV per atom in nine of ten, but about one magnetic run in fifty ended in another state."}, "notes": ["The moments are spins alone, and a site's is that within a sphere whose radius is about 0.4 of its atom's shortest bond.", "Moments that are too large can reverse the polarisation's sign, as they do in iron.", "r²SCAN puts the magnetic metals Cr, Fe and Co too low in energy beside many of their compounds, so one that has been made can seem unstable, most of all where that element is among its competing phases.", "In our tests r²SCAN made most magnetic metals' net moments too large, a few by over half. A weak moment can be several times too large, and even a large one may not be real."], "caution": "Some of these results are doubtful; see the notes after them.", "structure": {"cell": {"a": 2.463, "c": 24.215}, "sites": [["Co", "6c", 0, 0, 0.1254], ["Ni", "6c", 0, 0, 0.3752]], "relaxed_in": "r²SCAN", "starting_structure": "a calculated one from the Alexandria database"}, "values": {"magnetic_order": "ferromagnetic", "kind_of_order_is_decided_in_this_method": true, "net_moment_μB_per_formula_unit": 2.53, "magnetisation_T": 1.39, "site_moments_μB": {"Co": 1.93, "Ni": 0.78}, "spin_polarisation_at_fermi_level_percent": -71, "list_of_orders": [{"order": "parallel spins", "energy_meV_per_magnetic_atom": 0}, {"order": "spins opposed in none of the Co–Co pairs at 2.46 Å and 1/3 of the Ni–Ni pairs at 2.47 Å", "energy_meV_per_magnetic_atom": 26}, {"order": "spins opposed in 1/3 of the Co–Co pairs at 2.46 Å and none of the Ni–Ni pairs at 2.47 Å", "energy_meV_per_magnetic_atom": 103}]}, "measured": ["Measured on CoNi (alloy, Fm-3m): ordered moment 1.8 μB (for Co, neutron diffuse scattering).", "Measured on NiCo (Fm-3m): ordered moment 0.6 μB (for Ni, neutron diffraction).", "Measured on NiCo (Fm-3m): ordered moment 1.8 μB (for Co, neutron diffraction).", "Measured on CoNi (alloy, Fm-3m): ordered moment 0.65 μB (for Ni, neutron diffuse scattering).", "Measured on CoNi (alloy, Fm-3m): saturation moment per atom 1.235 μB (magnetic induction).", "Measured on Co0.5Ni0.5 (alloy, fcc, Fm-3m): saturation moment per atom 1.173 μB (298 K).", "Measured on Co0.5Ni0.5 (alloy, Fm-3m): saturation moment per atom 1.14 μB.", "Measured on NiCo (Fm-3m): saturation moment per atom 1.2 μB (extrapolated to 0 K and infinite field, magnetic induction)."], "ground_state": {"method": "r²SCAN", "program": "dft", "energy_above_hull_meV_per_atom": 35}, "notes_on_the_results": {"notes": ["By their coarse meshes of k-points, the list's energies can be several meV off.", "The polarisation is averaged over about 0.1 eV, and is negative since it favours the minority spin.", "The crystal lies 35 meV per atom above another structure of this formula, one from our own calculations in space group Pmma.", "This is the lowest state found from 16 collinear starts. The list's distances and energies, per Co or Ni atom, are from rougher runs with fewer k-points, on the structure relaxed from parallel spins. With the two compared states relaxed and with the full k-points, the best other state lies 25 meV per Co or Ni atom higher. The list leaves out further states, from +122 up."]}}